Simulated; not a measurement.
{"formula": "AgRhSnS3", "space_group": "Cmcm", "property": "Bader charges", "method": {"name": "r²SCAN, with Bader's analysis of the density", "program": "our DFT code", "known_error": "In our tests on over 100 crystals, our DFT code's and VASP's mean charges of an element differed by 0.01 e in the median, and by about 0.3 e at most, in perchlorates, where our DFT code's match a calculation with all the electrons."}, "notes": ["A Bader charge is not an oxidation state: in a salt it's usually smaller, and in an alloy it also counts how the atoms share the space.", "Our own script averages the atoms' charges, and gives any maximum of the density on a bond between two like atoms of a non-metal or metalloid to those atoms.", "Electrons between the atoms, as in an electride, count as an atom's unless the density has a maximum there.", "The values leave out spin–orbit coupling.", "The remaining notes are on the crystal's structure and ground state.", "r²SCAN puts Cu's and Ag's filled d levels too high, so such a compound's gap is typically 0.6 to 1.1 eV too narrow, and can close."], "structure": {"cell": {"a": 3.597, "b": 15.237, "c": 9.158}, "sites": [["Ag", "4c", 0, 0.3072, 0.25], ["Rh", "4a", 0, 0, 0], ["Sn", "4c", 0, 0.6631, 0.25], ["S", "4c", 0, 0.0427, 0.25], ["S", "8f", 0, 0.3975, 0.0247]], "relaxed_in": "r²SCAN", "starting_structure": "a calculated one from the Open Quantum Materials Database"}, "values": {"mean_charges_e": {"Ag": 0.2, "Rh": 0.64, "Sn": 1.08, "S": -0.64}, "mean_basin_volumes_Å3": {"Ag": 24.2, "Rh": 14.2, "Sn": 21.0, "S": 22.0}}, "ground_state": {"method": "r²SCAN", "program": "our DFT code", "energy_above_hull_meV_per_atom": 108, "magnetic_order": "none"}, "run_times": {"this_property": ["Our DFT code, r²SCAN single point with Bader charges (12 atoms, 432 k-points): 14 s on 16 vCPUs (AMD EPYC)."]}}